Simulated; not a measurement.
{"molecule": "SiHFBr2", "what": "The cross section and rate for the ionisation of dibromofluorosilane by electrons, with its polarisability, in the gas", "formula": "HBr2FSi", "about": "Each species is calculated as one molecule in vacuum, in its lowest form found. Molecules are chosen to fill series, and some have never been made.", "series": ["The ions of SiFBr2X, in the gas", "The ions of SiHBr2X, in the gas", "The ions of SiHFX2, in the gas", "The ions of SiHFBrₙ, in the gas"], "method": {"structure": "The lowest form found of the neutral, a singlet, from starts that the learned potential OrbMol-v2 proposed. It was relaxed in ωB97X-D3(BJ), in PySCF.", "cross_section": "The binary-encounter-Bethe (BEB) model of Kim and Rudd (Phys. Rev. A 50, 3954), a formula with no fitted constant, on the binding and kinetic energies of Hartree–Fock orbitals from PySCF 2.15.1. Those are in def2-TZVP. The level with the largest share (94%) of the orbital that ωB97X-D3(BJ)'s ion lacks is moved to ωB97M-V's vertical ionisation energy, as is any that lies above that, and the others keep Hartree–Fock's energies, which are often too deep. The rates depend strongly on those levels, so they're rougher than the peak. It's the total over all the ions that a collision gives, but leaves out excitation followed by autoionisation. Orbitals of like energies are listed together. Atoms beyond Ne have that basis uncontracted, and SBKJC core potentials, after Huo and Kim (Chem. Phys. Lett. 319, 576). Ionisation from those cores is left out.", "on_G₀W₀'s_levels": "The same sum, on ωB97X-D3(BJ)'s orbitals in that basis, with their binding energies from PySCF's G₀W₀ (density-fitted, by analytic continuation), and with no level moved. Each estimates a band of the photoelectron spectrum, without spin–orbit coupling, though beyond about 20 eV a real band often breaks up into satellites. Levels that DFT puts deeper than 40 eV only keep DFT's energies, and are marked so. A level's make-up is Löwdin's, in the free atoms' orbitals.", "dipole_and_polarisability": "ωB97M-V without its VV10 term, in PySCF, with all electrons in x2c-TZVPPall and diffuse functions. The polarisability is the electronic part alone, from the dipole in small static fields."}, "checks_against_measurements": ["On 13 measured peak cross sections of main-group molecules (etchants, CO2 and halides of Si, Ga, Ge and Sn), BEB on Hartree–Fock's levels is off by a mean of 1.54 Å² (20.6%), and it misses the limits that were set beforehand (20% in values, 50% in their differences, and 85% of those with the right sign). Its mean signed error is -9.8%, and its largest is 3.71 Å². Its differences between related molecules are 38% off, and 10 of the 11 that are clearly not zero have the right sign. On those 13, BEB on G₀W₀'s levels is off by 22.7%, and misses the limits too. On 7 more (alcohols, oxides of nitrogen and C2H2), which are too few to judge, the two are off by 12.5% and 20.6%, or 16.1% and 19.5% with a rough value for SiMe4.", "The rates, and the cross sections away from the peak, aren't checked.", "On 240 measured photoelectron bands up to 20 eV, of 50 small closed-shell molecules with no metal (matched in order), G₀W₀ is off by a mean of 0.24 eV (1.6%) and at most 1.0 eV, which passes the limit of 3% that was set beforehand. On 58 measured first bands of closed shells, many with heavy atoms, G₀W₀ is off by a mean of 0.15 eV (1.3%) and at most 0.5 eV, which passes the limit of 3% that was set beforehand. Radicals' aren't checked.", "On 16 measured polarisabilities (of hydrides, halides, three metallocenes and OsO4), ωB97M-V is off by a mean of 0.31 Å³ (3.6%), which passes the limit of 6% that was set beforehand, as do its trends. Its mean signed error is -2.2%, and its largest is 0.93 Å³. Its differences between related molecules are 11% off, and 23 of the 23 that are clearly not zero have the right sign."], "vertical_ionisation_energy_eV": {"ωB97M-V": 11.07, "PBE0-D3(BJ)": 10.81, "r²SCAN-D4": 10.7, "B2GP-PLYP-D3(BJ)": 11.01, "CCSD(T)": 11.17}, "Hartree–Fock_orbitals_[binding_eV,kinetic_eV,electrons]": [[11.7, 19.3, 2, "moved to the ionisation energy"], [12.1, 18.6, 4], [12.6, 18.4, 2], [14.0, 22.2, 2], [14.5, 21.4, 2], [17.6, 32.7, 2], [19.0, 75.8, 4], [21.4, 60.5, 2], [28.6, 13.5, 2], [29.3, 12.5, 2], [44.0, 102.3, 2], [716.1, 1013.4, 2]], "BEB_cross_section_Å²": {"12 eV": 0.124, "15 eV": 1.51, "20 eV": 4.13, "30 eV": 7.71, "50 eV": 10.5, "70 eV": 11.0, "100 eV": 10.6, "200 eV": 8.25, "500 eV": 4.79, "1000 eV": 2.89}, "its_peak": {"eV": 70, "Å²": 11.0}, "BEB_rate_coefficient_for_Maxwellian_electrons_m³_per_s": {"kT = 2 eV": {"value": 2e-16, "with_the_methods'_highest_and_lowest_ionisation_energies": [1.9e-16, 2.2e-16]}, "kT = 3 eV": {"value": 1.9e-15, "with_the_methods'_highest_and_lowest_ionisation_energies": [1.9e-15, 2.1e-15]}, "kT = 5 eV": {"value": 1.4e-14, "with_the_methods'_highest_and_lowest_ionisation_energies": [1.4e-14, 1.5e-14]}, "kT = 10 eV": {"value": 7.7e-14, "with_the_methods'_highest_and_lowest_ionisation_energies": [7.6e-14, 7.8e-14]}}, "on_G₀W₀'s_levels": {"G₀W₀_levels_[binding_eV,kinetic_eV,electrons,make-up]": [[11.2, 19.8, 2, "99% Br 4p"], [11.6, 19.2, 4, "91% Br 4p"], [12.1, 19.7, 2, "91% Br 4p"], [13.4, 27.7, 2, "74% Br 4p"], [13.7, 29.2, 2, "40% Br 4p, 21% H 1s"], [16.3, 54.6, 2, "55% F 2p, 24% Br 4p"], [16.7, 71.3, 2, "82% F 2p"], [16.8, 58.7, 2, "64% F 2p"], [19.3, 47.1, 2, "46% F 2p, 21% Si 3s"], [24.6, 13.8, 2, "86% Br 4s"], [25.2, 12.8, 2, "80% Br 4s"], [37.9, 102.4, 2, "86% F 2s"], [674.3, 1012.9, 2, "100% F 1s", "DFT's"]], "BEB_cross_section_Å²": {"12 eV": 0.195, "15 eV": 1.81, "20 eV": 4.65, "30 eV": 8.53, "50 eV": 11.5, "70 eV": 12.0, "100 eV": 11.5, "200 eV": 8.95, "500 eV": 5.18, "1000 eV": 3.13}, "its_peak": {"eV": 70, "Å²": 12.0}, "BEB_rate_coefficient_for_Maxwellian_electrons_m³_per_s": {"kT = 2 eV": 2.4e-16, "kT = 3 eV": 2.3e-15, "kT = 5 eV": 1.6e-14, "kT = 10 eV": 8.5e-14}, "agreement": "Its first level, at 11.21 eV, is within 1% of ωB97M-V's vertical ionisation energy without its spin–orbit shift. Its peak is 9% above that on Hartree–Fock's levels, and its rate at kT = 3 eV is 16% above theirs."}, "in_ωB97M-V": {"dipole_moment_D": 0.98, "mean_polarisability_Å³": 9.91}, "atoms_in_ωB97X-D3(BJ)_Å": "Si 0.000 0.000 0.000; H 1.402 0.344 -0.254; F -0.660 -0.509 -1.351; Br -1.101 1.756 0.686; Br -0.137 -1.602 1.476", "run_times": ["ωB97X-D3(BJ) relaxations of a neutral species, with its vibrations, and its single points in four functionals and with spin–orbit coupling, and its ions at that structure, its Hartree–Fock orbitals and its dipole in small fields, in PySCF (5 atoms): 336 s on 4 vCPUs (AMD EPYC).", "ωB97X-D3(BJ) single points of a neutral and its cation, with the neutral's Hartree–Fock orbitals and G0W0 levels, in PySCF (5 atoms): 42 s on 4 vCPUs (AMD EPYC)."]}